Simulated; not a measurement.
{"formula": "ScTe4", "space_group": "P4/mcc", "property": "Bader charges", "method": {"name": "r²SCAN+rVV10, with Bader's analysis of the density", "program": "our DFT code", "known_error": "In our tests on over 100 crystals, our DFT code's and VASP's mean charges of an element differed by 0.01 e in the median, and by about 0.3 e at most, in perchlorates, where our DFT code's match a calculation with all the electrons."}, "notes": ["A Bader charge is not an oxidation state: in a salt it's usually smaller, and in an alloy it also counts how the atoms share the space.", "Our own script averages the atoms' charges, and gives any maximum of the density on a bond between two like atoms of a non-metal or metalloid to those atoms.", "Electrons between the atoms, as in an electride, count as an atom's unless the density has a maximum there.", "The values leave out spin–orbit coupling."], "structure": {"cell": {"a": 6.384, "c": 7.654}, "sites": [["Sc", "2a", 0, 0, 0.25], ["Te", "8m", 0.151, 0.3346, 0]], "relaxed_in": "r²SCAN+rVV10", "starting_structure": "a calculated one, made by putting other elements into a structure from the Materials Project or the Crystallography Open Database and relaxing it with the learned potential PET-OMat"}, "values": {"mean_charges_e": {"Sc": 1.63, "Te": -0.41}, "mean_basin_volumes_Å3": {"Sc": 11.7, "Te": 36.0}}, "ground_state": {"method": "r²SCAN+rVV10", "program": "our DFT code", "energy_above_hull_meV_per_atom": 67, "magnetic_order": "none"}, "run_times": {"this_property": ["Our DFT code, r²SCAN+rVV10 single point with Bader charges (10 atoms, 288 k-points): 30 s on 4 vCPUs (AMD EPYC)."]}}